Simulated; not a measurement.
{"subject": "Segregation of Si in place of Ru to the Σ3 (112)[1-10] symmetric tilt boundary of RuAl (CsCl type)", "series": ["Guests in place of Ru at the Σ3 (112)[1-10] symmetric tilt boundary of RuAl (CsCl type), in which the guest changes", "Si in place of Ru at the grain boundaries of RuAl (CsCl type), in which the boundary changes"], "method": "Plane-wave PAW r²SCAN, at a cutoff of 450 eV, with no spin–orbit coupling, zero-point energy or entropy. The periodic cell has 176 sites and one guest for every 0.87 nm² of the boundary, 9.9 Å from its images. Its size is fixed, and its second boundary, whose atoms are held, is 13.5 Å away. The learned potential PET-MAD proposed forms at the boundary from 30 starts. r²SCAN relaxed 3 of those forms, mostly the likeliest to be lowest. The perfect crystal, in a cell of 128 sites, was searched likewise. Throughout, the perfect crystal included, the guest replaces one Ru atom. It may prefer another sort of site, which isn't compared here. A guest beside a vacancy wasn't tried, and a large one may lie lower there. Relaxations ran to 0.015 eV/Å, looser than the program's default, on 4 k-points with a Gaussian smearing of 0.25 eV. Each energy is a single point on 24 k-points, at a smearing of 0.15 eV, with a search for lower electronic states, extrapolated to no smearing. In those the program solves a few k-points and interpolates to the rest, which isn't its default, and the search's trials take a coarser mesh. The other cells' meshes are about as dense. The other methods are such single points on r²SCAN's lowest structures, scaled to their own volume of RuAl: PBEsol (360 eV, lengths × 0.9975) and RPBE (360 eV, lengths × 1.0131). Neighbours are an element's atoms up to 1.25 times as far as its nearest. A segregation energy is a form's energy less that of the guest's lowest form in the perfect crystal, so a negative one means that the boundary binds it. The perfect crystal's lowest form was also relaxed in r²SCAN in a cell of 432 sites. That changes its lowest energy by -0.11 eV in r²SCAN, and the segregation energies count from there. PBEsol and RPBE take r²SCAN's change. Whether the guest would dissolve or precipitate isn't tested.", "known_errors": "In our tests on 6 cases in conducting compounds, twice the area moved the lowest segregation energy by 0.03 eV on average (3% of the mean size, and at most 0.05 eV), and the change in the work of separation by 0.02 eV on average (2% of the mean size, and at most 0.03 eV). Harder searches on other potentials found a form over 0.05 eV lower, in the bulk or at the boundary, in 1 of 20 random cases, and on the faces in 1 of 20. The wider cells were of NiAl, RuAl and TiN, the searches were in those, ZrN and TaN, and neither had a silicide or an antisite. ", "lab_check": "Too few measurements could be compared to pass or fail our segregation energies in conducting compounds. Against the only one, a loosely measured free energy in NiAl, r²SCAN bound the guest too strongly, by 438% of the measured size.", "clean_boundary": {"method": "r²SCAN", "crystal": "CsCl type", "sigma": 3, "disorientation_deg": 60.0, "energy_J_m2": 0.633, "excess_volume_A": 0.14, "work_of_separation_J_m2": 4.86, "roomiest_hole_radius_A": 1.87, "roomiest_hole_radius_in_the_bulk_A": 1.67, "repeat_in_coincidence_cells": 1, "found_by": "A search of 1,492 trials on interatomic potentials, ranked by the learned PET-MAD, varied the grains' slide, the boundary's number of atoms and its repeat, at the crystal's composition. r²SCAN relaxed the lowest candidates, and this is the lowest of those that ended soundly, or the simplest that ties with it."}, "doubts": ["Some of these results are doubtful; see the notes after them."], "in_the_perfect_crystal": [{"form": "in place of Ru", "r²SCAN": {"site_without_the_guest": {"neighbours": "8 Al at a mean 2.58 Å and 6 Ru at a mean 2.98 Å", "Voronoi_volume_A3": 13.3}, "guest_to_neighbours_A": {"Al": [2.71, 2.71, 2.71, 2.71, 2.71, 2.71, 2.71, 2.71], "Ru": [2.87, 2.88, 2.88, 2.88, 2.88, 2.88]}, "guest_Voronoi_volume_A3": 14.2, "largest_move_of_the_host_A": 0.13, "guest_Bader_charge_e": -0.94}}], "at_the_boundary": [{"form": "in place of Ru, 1.3 Å from the plane", "such_places_per_nm2": 9.18, "r²SCAN": {"site_without_the_guest": {"neighbours": "6 Ru at a mean 2.89 Å and 7 Al at a mean 2.62 Å", "Voronoi_volume_A3": 13.6}, "guest_to_neighbours_A": {"Ru": [2.43, 2.81, 2.82, 2.82, 2.92, 2.92], "Al": [2.62, 2.72, 2.72, 2.73, 2.76, 2.76, 2.76]}, "guest_Voronoi_volume_A3": 14.1, "largest_move_of_the_host_A": 0.17, "guest_Bader_charge_e": -0.59, "segregation_energy_eV": -0.74}}, {"form": "in place of Ru, on the plane (the roomiest site)", "such_places_per_nm2": 4.59, "r²SCAN": {"site_without_the_guest": {"neighbours": "8 Al at a mean 2.64 Å and 6 Ru at a mean 2.98 Å", "Voronoi_volume_A3": 14.0}, "guest_to_neighbours_A": {"Al": [2.6, 2.72, 2.73, 2.76, 2.85, 2.85, 2.85, 2.86], "Ru": [2.79, 2.8, 2.8, 2.8, 3.01, 3.03]}, "guest_Voronoi_volume_A3": 14.8, "largest_move_of_the_host_A": 0.13, "guest_Bader_charge_e": -0.79, "segregation_energy_eV": -0.13}}, {"form": "in place of Ru, 2.5 Å from the plane (the tightest site)", "such_places_per_nm2": 9.18, "r²SCAN": {"site_without_the_guest": {"neighbours": "8 Al at a mean 2.58 Å and 6 Ru at a mean 3.01 Å", "Voronoi_volume_A3": 13.3}, "guest_to_neighbours_A": {"Al": [2.62, 2.68, 2.69, 2.69, 2.74, 2.74, 2.75, 2.86], "Ru": [2.63, 2.64, 2.86, 2.91, 3.12, 3.13]}, "guest_Voronoi_volume_A3": 14.2, "largest_move_of_the_host_A": 0.26, "guest_Bader_charge_e": -0.78, "segregation_energy_eV": 0.49}}], "lowest_form": {"segregation_energy_eV": {"r²SCAN": -0.74, "PBEsol": -0.78, "RPBE": -0.72}, "agreement": "The methods agree on the sign. In r²SCAN, PBEsol and RPBE the boundary binds the guest. They span 0.06 eV, or 8% of the largest."}, "cohesion": {"method": "The cell is parted at the weakest cut that was found for the clean boundary (others may be as weak) by 13 Å of vacuum, with a dipole correction, and relaxed. The change in the work of separation is the guest's energy on the faces less that in its lowest form at the boundary (Rice and Wang's measure), so a positive one strengthens it and a negative one embrittles it. This is ideal brittle parting, with no plasticity, and it matters only as far as the guest gathers there. r²SCAN relaxed 1 of the potential's forms on the faces.", "lab_check": "Too few measurements could be compared to pass or fail our changes to cohesion in conducting compounds. r²SCAN had the right sign for 0 of 2 guests that mechanical tests find to strengthen NiAl's boundaries, or for 2 of 2 with the guest left where the cut finds it. No other compound was checked.", "doubts": ["Some of these results are doubtful; see the notes after them."], "with_the_guest_in_its_lowest_form_on_or_just_under_either_face": {"form": "0.9 Å beyond the outermost plane of a face that ends in Al and Ru, with one Ru site left empty on the other face", "r²SCAN": {"site_without_the_guest": {"neighbours": "5 Al at a mean 2.57 Å and 3 Ru at a mean 2.85 Å"}, "guest_to_neighbours_A": {"Ru": [2.29, 2.29, 2.42], "Al": [2.52]}, "largest_move_of_the_host_A": 0.33, "guest_Bader_charge_e": 0.52, "change_in_work_function_eV": 0.09, "segregation_energy_eV": -2.91}, "change_in_work_of_separation_eV_per_guest": {"r²SCAN": -2.17, "PBEsol": -2.29, "RPBE": -2.05}, "at_this_coverage": {"r²SCAN": {"J_m2": -0.4, "percent_of_the_clean_work": -8.2}}, "agreement": "The methods agree on the sign. In r²SCAN, PBEsol and RPBE it lowers the work of separation of the boundary. They span 0.24 eV, or 10% of the largest."}, "with_the_guest_left_where_that_cut_finds_it": "the same form", "notes_on_the_results": {"doubts": ["In r²SCAN, on the faces, the cell without the guest is magnetic, which may be an artefact."]}}, "structure": {"about": "The lowest form at the boundary, relaxed in r²SCAN, in Å, from the guest outwards. The boundary is normal to z.", "cell": [[8.437, 5.167, 0.0], [-8.437, 5.167, 0.0], [0.0, 0.0, 27.069]], "atoms": "Si 0.00 0.00 0.00; Ru 0.00 -0.16 2.42; Al 0.00 2.62 -0.07; Al -2.22 0.85 -1.33; Al 2.22 0.85 -1.33; Al 0.00 -2.73 -0.08; Al 2.15 -1.11 1.32; Al -2.15 -1.11 1.32; Al 0.00 -1.00 -2.57; Ru 2.07 1.50 1.19; Ru -2.07 1.50 1.19; Ru 0.00 1.56 -2.35; Ru 2.05 -1.72 -1.16; Ru -2.05 -1.72 -1.16; Al 0.00 2.41 2.63; Al 0.00 -2.74 2.63; Ru 2.12 3.39 -1.20; Ru -2.12 3.39 -1.20; Ru 4.21 -0.04 0.01; Ru -4.21 -0.04 0.01; Ru 2.11 -0.10 -3.67; Ru -2.11 -0.09 -3.67; Ru 0.00 -3.54 -2.48; Al 2.09 0.71 3.73; Al -2.10 0.71 3.73; Ru 2.11 -3.64 1.25; Ru -2.11 -3.64 1.25; Ru 2.13 -1.87 3.72; Ru -2.13 -1.87 3.72; Al 0.00 4.18 -2.48; Al 2.10 2.49 -3.66; Al -2.10 2.49 -3.66; Ru 4.22 -0.15 2.54; Ru -4.23 -0.15 2.54; Al 4.24 2.52 -0.12; Al -4.25 2.52 -0.12; Al 0.00 0.75 -4.89; Al 4.22 -0.94 -2.48; Al -4.22 -0.94 -2.48; Al -2.09 -2.66 -3.68; Al 2.08 -2.66 -3.68; Al 0.00 -1.04 4.95; Ru 0.00 5.11 -0.01; Ru 4.26 1.65 -2.51; Ru -4.26 1.65 -2.51; Ru 0.00 1.54 4.98; Ru 0.00 -1.84 -4.95; Ru 2.10 3.31 3.70; Ru -2.11 3.31 3.70; Al 4.20 2.40 2.60; Al -4.20 2.40 2.60; Ru 0.00 5.02 2.52; Ru 0.00 3.32 -4.90; Ru 0.00 -3.62 5.00; Al 0.00 4.12 5.00; Al -6.33 0.81 -1.27; Al 6.33 0.81 -1.27; Al 4.22 0.74 -4.92; Ru 2.10 -0.16 6.18; Al -4.22 0.73 -4.92; Ru -2.11 -0.16 6.18; Al 6.32 -1.08 1.25; Al -6.32 -1.08 1.25; Al 2.12 -0.96 -6.11; Al -2.12 -0.96 -6.11; Al 0.00 -4.43 -4.91; Al 4.22 -1.05 5.01; Al -4.22 -1.05 5.01; Ru -2.11 1.62 -6.11; Ru 2.10 1.62 -6.11; Ru 4.20 1.54 4.98; Ru -4.21 1.54 4.98; Ru 4.22 -1.85 -4.91; Ru -4.22 -1.85 -4.91; Al 2.10 2.43 6.17; Al -2.11 2.43 6.17; Al 2.11 -2.74 6.17; Al -2.12 -2.74 6.17; Ru 6.33 -0.10 -3.68; Ru -6.33 -0.10 -3.67; Ru 0.00 -0.12 -7.34; Ru 2.11 -3.54 -6.12; Ru -2.11 -3.54 -6.11; Al 6.33 0.73 3.76; Al -6.33 0.72 3.77; Al 0.00 0.69 7.42; Ru 0.00 -1.89 7.40; Al 0.00 2.45 -7.35; Al 0.00 -2.72 -7.37; Ru 0.00 3.27 7.42; Ru 4.22 -0.13 -7.35; Ru -4.22 -0.12 -7.35; Al 4.22 0.68 7.42; Al -4.22 0.68 7.42; Al 0.00 -4.48 7.43; Ru 4.22 -1.90 7.42; Ru -4.22 -1.90 7.42; Al 2.10 0.75 -8.53; Al -2.11 0.75 -8.53; Al 4.22 2.45 -7.36; Al -4.22 2.45 -7.36; Al 6.33 -0.96 -6.11; Ru 6.33 -0.16 6.18; Al -6.33 -0.96 -6.11; Ru -6.33 -0.16 6.18; Ru 0.00 5.04 -7.34; Al 2.10 -1.00 8.61; Al -2.11 -1.00 8.61; Ru 2.11 -1.84 -8.54; Ru -2.11 -1.84 -8.55; Ru 2.11 1.58 8.62; Ru -2.11 1.58 8.62; Ru 2.11 3.33 -8.54; Ru -2.11 3.33 -8.54; Ru 2.11 -3.59 8.62; Ru -2.11 -3.59 8.62; Al 0.00 -1.03 -9.76; Ru 0.00 -0.16 9.85; Ru 0.00 1.55 -9.82; Al 0.00 2.42 9.86; Al 0.00 -2.75 9.86; Ru 0.00 -3.62 -9.83; Al 0.00 4.14 -9.76; Al 6.33 0.75 -8.54; Al -6.34 0.75 -8.54; Al 4.22 -1.03 -9.76; Al -4.22 -1.03 -9.77; Ru 4.21 -0.16 9.85; Ru -4.22 -0.16 9.85; Al 6.33 -1.00 8.61; Al -6.33 -1.00 8.61; Ru 4.21 1.55 -9.82; Ru -4.22 1.55 -9.82; Al 4.22 2.41 9.87; Al -4.22 2.41 9.87; Ru 0.00 5.00 9.86; Ru 2.11 -0.17 -11.02; Ru -2.11 -0.17 -11.02; Al 2.10 0.72 11.04; Al -2.11 0.72 11.04; Al 2.11 2.44 -10.92; Al -2.11 2.43 -10.92; Ru 2.11 -1.86 11.05; Ru -2.11 -1.86 11.05; Al 2.11 -2.73 -10.92; Al -2.11 -2.73 -10.92; Ru 2.11 3.30 11.05; Ru -2.11 3.30 11.05; Al 0.00 0.82 -12.28; Al 0.00 -1.05 12.27; Ru 0.00 -1.79 -12.28; Ru 0.00 1.53 12.33; Ru 6.33 -0.17 -11.02; Ru -6.33 -0.17 -11.02; Ru 0.00 3.38 -12.28; Al 6.32 0.72 11.04; Al -6.33 0.72 11.04; Ru 0.00 -3.63 12.33; Al 0.00 4.12 12.27; Al 4.22 0.82 -12.28; Al -4.22 0.82 -12.28; Al 4.22 -1.05 12.27; Al -4.22 -1.05 12.27; Al 0.00 -4.35 -12.28; Ru 4.22 -1.79 -12.28; Ru -4.22 -1.79 -12.28; Ru 4.21 1.53 12.33; Ru -4.22 1.53 12.33; Ru 2.11 -0.17 13.53; Ru -2.11 -0.17 13.53; Al 2.11 2.44 13.43; Al -2.11 2.43 13.43; Al 2.11 -2.73 13.43; Al -2.11 -2.73 13.43; Ru 6.33 -0.17 13.53; Ru -6.33 -0.17 13.53"}, "notes_on_the_results": {"doubts": ["In r²SCAN, at the boundary, the cell without the guest is magnetic, which may be an artefact."]}, "run_times": ["relaxations with the learned potential PET-MAD, which propose the guest's sites, 3 runs (128 to 176 atoms): 39 to 230 s each on 16 vCPUs (AMD EPYC, Intel Xeon).", "r²SCAN relaxation, 8 runs (128 to 176 atoms): 80 to 311 s each on 8 vCPUs (AMD EPYC).", "r²SCAN single point, with a search for lower electronic states, in the DFT code (128 atoms): 162 s on 16 vCPUs (AMD EPYC).", "r²SCAN single point, with a search for lower electronic states, in the DFT code, 8 runs (128 to 176 atoms): 28 to 216 s each on one H200.", "PBEsol stresses of the perfect crystal, for its lattice, in the DFT code (2 atoms): 5 s on 16 vCPUs (AMD EPYC).", "PBEsol single point, with a search for lower electronic states, in the DFT code (128 atoms): 18 s on one H100.", "PBEsol single point, with a search for lower electronic states, in the DFT code, 5 runs (128 to 176 atoms): 17 to 34 s each on one H200.", "RPBE stresses of the perfect crystal, for its lattice, in the DFT code (2 atoms): 5 s on 16 vCPUs (AMD EPYC).", "RPBE single point, with a search for lower electronic states, in the DFT code, 4 runs (128 to 176 atoms): 18 to 54 s each on one H200.", "RPBE single point, with a search for lower electronic states, in the DFT code, 2 runs (128 to 176 atoms): 21 to 40 s each on one H100.", "r²SCAN relaxation, 2 runs (176 atoms): 25 to 33 s each on one H200.", "r²SCAN relaxation, 2 runs (176 to 432 atoms): 19 to 48 s each on one H100.", "r²SCAN single point, with a search for lower electronic states, in the DFT code, 3 runs (128 to 432 atoms): 35 to 188 s each on one H100."]}